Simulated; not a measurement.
{"formula": "YPdAuSi2", "space_group": "I-4m2", "property": "electron–phonon coupling and superconductivity", "method": {"name": "Harmonic phonons and their coupling to the electrons by linear response in r²SCAN, without spin–orbit coupling, and then the isotropic Eliashberg equations, with an assumed μ* of 0.13, the conventional value (arXiv:cond-mat/9604124), which we take at the phonons' root mean square energy", "program": "dft", "known_error": "In our tests on 39 superconductors it gave 0.3 to 5.5 times the measured transition temperature, and typically 1.3 times, on 20 its λ was typically 1.5 times the value inferred from experiment, and a few metals that hardly superconduct, or don't, got transitions of up to 12 K."}, "notes": ["The mesh of phonons stands for a supercell 12 Å wide. The electrons' smearing of 0.4 eV, with which the phonons were calculated, can hide a weak charge-density wave. For the sums over the Fermi surface, the phonons and their coupling were interpolated onto a much denser mesh.", "Spin–orbit coupling is left out, which may matter with Au.", "A transition temperature of zero means that none was found down to 0.1 K."], "structure": {"cell": {"a": 4.162, "c": 10.147}, "sites": [["Y", "2a", 0, 0, 0], ["Pd", "2c", 0, 0.5, 0.25], ["Au", "2d", 0, 0.5, 0.75], ["Si", "4e", 0, 0, 0.3868]], "relaxed_in": "r²SCAN", "starting_structure": "a calculated one from the Open Quantum Materials Database"}, "values": {"electron_phonon_coupling_lambda": 0.34, "lambda_by_the_element_that_moves": {"Y": 0.07, "Pd": 0.09, "Au": 0.08, "Si": 0.09}, "three_lowest_branches_share_of_lambda_percent": 25, "most_strongly_coupled_share_of_the_zone_that_gives_half_of_lambda_percent": 43, "superconducting_temperature_K": 0.0, "superconducting_temperature_at_other_mu_star_K": {"0.10": 0.2, "0.16": 0}, "superconducting_temperature_anisotropic_K": 0.0, "sommerfeld_coefficient_with_phonon_enhancement_mJ_per_K2_per_mol_of_formula_units": 4.7, "states_of_both_spins_at_fermi_level_per_eV_per_atom": 0.3, "plasma_energy_eV": 5.5, "root_mean_square_fermi_speed_1e6_m_per_s": 0.82, "coupling_weighted_logarithmic_mean_phonon_energy_meV": 16, "coupling_weighted_root_mean_square_phonon_energy_meV": 22, "lambda_times_mean_square_phonon_energy_meV2": 170, "phonon_energy_below_which_half_of_lambda_lies_meV": 14, "highest_phonon_energy_meV": 58}, "ground_state": {"method": "r²SCAN", "program": "dft", "energy_above_hull_meV_per_atom": 0, "magnetic_order": "none"}, "notes_on_the_results": {"notes": ["With an eighth of the points on the mesh for the Fermi surface, λ comes out within 1%. The full mesh's density of states is within 3% of the converged one. The phonons' own mesh wasn't refined. At q = (0.5, 0, 0.5) in the reciprocal axes of the cell that is given, where a distortion would double the primitive cell, the phonons are merely interpolated, so an instability there could be missed."]}, "run_times": {"this_property": ["r²SCAN single point, 2 runs (5 atoms): 6 s (128 k-points) and 12 s (972 k-points) on 4 vCPUs (Intel Xeon).", "r²SCAN relaxation (5 atoms, 512 k-points, 4 steps): 26 s on 4 vCPUs (Intel Xeon).", "r²SCAN DFPT electron–phonon coupling with its ground state, Boltzmann resistivity and Eliashberg equations (5 atoms, 432 k-points, 16-point q-mesh, 8,192-point fine k- and q-mesh): 36 min on 16 vCPUs (AMD EPYC).", "Together these used 9.7 vCPU-hours."]}}